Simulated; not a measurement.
{"formula": "Cs2Ag2PaTe4", "space_group": "C2/m", "property": "orbital make-up of the electronic states", "method": {"name": "r²SCAN+rVV10, with Löwdin's projections of the states", "program": "our DFT code", "known_error": "In our tests on 61 crystals, our DFT code and VASP agreed within 0.05 eV on a centre and 1 point on a share nine times in ten, but another choice of orbitals often changes a share by 10 to 60% of itself, and typically moves a centre by 0.1 eV, or by 0.3 for an early metal's d and 0.7 for a metal's p."}, "notes": ["Our DFT code projects the states on free atoms' orbitals, made orthogonal by Löwdin's method, and our own script averages over energy, so counts and shares are approximate.", "A shell's centre is the mean energy of the middle 80% of its filled states, over all its element's atoms, and its marks are the means around their 10% and 90% points. Its count includes its share of the bonds, so a formally empty shell has one too.", "Energies are from the valence-band top, and states are counted down to −12 eV, or −17 for Cs 5p, Pa 6d, Te 5s and Te 5p. A shell may have gaps between its marks, so its centre is a mean and needn't be a level. Weight in a distant band can pull a mark far out, and the centre too.", "In reality the 5f states of Pa are much changed by spin–orbit coupling and by correlation, which are left out, so their figures are only a rough guide.", "The shares of the highest filled and the lowest empty state are means over any states that are degenerate with them. Those within 0.3 eV can differ, since a flatter band nearby can outweigh that state.", "The rest of the states lies in shells that aren't named, such as most elements' outer s, or in no orbital, as between the atoms. Most metals' empty p shells aren't projected on, so their neighbours' counts and shares take in part of that weight.", "The empty d shell of Cs isn't projected on, so the other atoms' shares take in part of that weight.", "The d shell of Pa is wide enough to take in part of the neighbours' states, so its weight in the filled states can be too high.", "These states are calculated without spin–orbit coupling, which would split Cs 5p and Te 5p.", "The remaining notes are on the crystal's structure and ground state.", "Few compounds of Pa have been made, so a missing competing phase is likelier than usual.", "A partly filled 5f shell has several states in r²SCAN, and a calculation can end in one that is up to 0.1 eV per atom above the lowest, with another gap and another ranking of the magnetic orders.", "With moments on an open 5f shell, the gap in r²SCAN+rVV10 was typically one to two thirds of HSE06's in our tests, both without spin–orbit coupling, which may narrow them.", "With spin–orbit coupling a gap in r²SCAN+rVV10 is usually too narrow, so it needn't be nearer the real one than the gap without.", "r²SCAN+rVV10 can choose the wrong magnetic order, or give one to a crystal that really has none."], "caution": "The crystal's structure or ground state is in some doubt; see the notes after the results.", "structure": {"cell": {"a": 16.547, "b": 4.557, "c": 8.921, "beta": 108.77}, "sites": [["Cs", "4i", 0.1352, 0, 0.5688], ["Ag", "4i", 0.3163, 0, 0.0139], ["Pa", "2a", 0, 0, 0], ["Te", "4i", 0.1933, 0, 0.1827], ["Te", "4i", 0.4849, 0, 0.2297]], "relaxed_in": "r²SCAN+rVV10", "starting_structure": "a calculated one from the Alexandria database"}, "values": {"filled_shells": {"Cs 5p": {"electrons_per_atom": 6.0, "centre_eV": -9.28, "lower_mark_eV": -9.5, "upper_mark_eV": -9.1}, "Ag 4d": {"electrons_per_atom": 9.9, "centre_eV": -4.34, "lower_mark_eV": -4.9, "upper_mark_eV": -2.7}, "Pa 6d": {"electrons_per_atom": 2.5, "centre_eV": null, "lower_mark_eV": null, "upper_mark_eV": -1.8}, "Pa 5f": {"electrons_per_atom": 1.9, "centre_eV": -0.65, "lower_mark_eV": -2.4, "upper_mark_eV": 0.0}, "Te 5s": {"electrons_per_atom": 1.7, "centre_eV": -11.12, "lower_mark_eV": -11.5, "upper_mark_eV": -8.9}, "Te 5p": {"electrons_per_atom": 4.7, "centre_eV": -2.49, "lower_mark_eV": -4.5, "upper_mark_eV": -1.1}}, "shares_within_0.3_eV_of_the_valence_band_top_percent": {"Pa 5f": 98, "Te 5p": 1}, "shares_within_0.3_eV_of_the_conduction_band_bottom_percent": {"Pa 5f": 76, "Pa 6d": 12, "Te 5p": 6, "Te 5s": 1, "the rest": 5}, "shares_of_the_highest_filled_state_percent": {"Pa 5f": 98, "Te 5p": 1}, "shares_of_the_lowest_empty_state_percent": {"Pa 6d": 75, "Te 5p": 7, "the rest": 18}}, "ground_state": {"method": "r²SCAN+rVV10", "program": "our DFT code", "energy_above_hull_meV_per_atom": 0, "magnetic_order": "antiferromagnetic"}, "notes_on_the_results": {"notes": ["Part of Pa 6d lies far down, among the s bands, which pull its lower mark down to −10.9 eV, and can pull its centre too, which comes out at −3.77 eV, so neither is given as a value.", "The highest energy at which Cs 5p holds most of the states is −9.03 eV, and the next band begins 3.90 eV above that.", "The remaining notes are on the crystal's structure and ground state.", "The ground state's moments on protactinium are the spins alone, without the orbital moments that spin–orbit coupling brings. The real moments on protactinium, and their order, may be quite different, or they may vanish.", "The ground state's band edges weren't searched for again with spin–orbit coupling, so its gap with that may be too wide."]}, "run_times": {"this_property": ["Our DFT code, r²SCAN+rVV10 single point with density of states (18 atoms, 4×4×4 k-mesh, 7×7×7 k-mesh for the density of states, spin-polarised): 25 min on 32 vCPUs (Intel Xeon)."]}}